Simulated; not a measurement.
{"formula": "Hg2CdTe2Se", "space_group": "Cmc2_1", "property": "surface energy and work function", "of": {"face": "(0 0 1)", "terminations": ["half a plane of Cd, with Te2Se at 2.64 Å beneath it as cut", "half a plane of Cd, with 2 Hg at 0.20 Å beneath it as cut"]}, "method": {"name": "r²SCAN+rVV10 on a slab", "program": "dft"}, "notes": ["The cut leaves half of one plane on each side, and a face that ends in a whole plane can have very different values.", "The slab's two sides differ, so its energy and stress are their means, and any pair of numbers is in the order of the terminations.", "The slab is bare and stoichiometric. A learned potential (PET-OMat) chose its cut and starting positions, from which r²SCAN+rVV10 relaxed it, with its middle held.", "The values leave out spin–orbit coupling."], "caution": "Some of these results are doubtful; see the notes after them.", "values": {"mean_surface_energy_J_per_m2": null, "work_function_eV": null}, "structure": {"cell": {"a": 13.534, "b": 7.8, "c": 7.412}, "sites": [["Hg", "8b", 0.162, 0.1741, 0], ["Cd", "4a", 0, 0.3512, 0.4734], ["Te", "8b", 0.1625, 0.1696, 0.6183], ["Se", "4a", 0, 0.3384, 0.1166]], "relaxed_in": "r²SCAN+rVV10", "starting_structure": "a calculated one from the Alexandria database", "slab": {"atoms": 48, "thickness_A": 14.8, "surface_cell": {"a": 7.81, "b": 13.52, "gamma": 89.9}}}, "ground_state": {"method": "r²SCAN+rVV10", "program": "dft", "energy_above_hull_meV_per_atom": 36, "magnetic_order": "none"}, "notes_on_the_results": {"notes": ["More than 3.5 Å below the face, neighbouring atoms move 0.5 Å against each other as the slab relaxes, so it may no longer be a piece of this crystal. So its figures are unreliable, and none is given as a value.", "The cut breaks 3.8 Hg–Te (2.83 Å), 1.9 Cd–Se (2.64 to 2.65 Å) and 1.9 Cd–Te (2.83 Å) bonds per nm², for the two new faces together.", "The remaining notes are on the crystal's structure and ground state.", "The ground state's bands, in r²SCAN+rVV10, touch or overlap only slightly, and that functional can close a real gap."], "on_the_method": {"known_error": "None applies, since it gives no value."}}, "run_times": {"this_property": ["The learned potential PET-OMat, first guess at the structure, which DFT may not use (12 atoms): 9 s on 4 vCPUs (AMD EPYC).", "The learned potential PET-OMat, screening and relaxations of candidate slabs, 3 runs (at most 112 atoms): from 80 s (1 face) to 5.0 min (12 faces) on 16 vCPUs (AMD EPYC), summing to 8.0 min.", "r²SCAN+rVV10 relaxation in a fixed cell, 5 runs (cell with vacuum): from 50 s (24 atoms, 25 k-points, 4 steps) to 7.2 min (48 atoms, 15 k-points, 10 steps) on 16 vCPUs, summing to 16 min.", "r²SCAN+rVV10 single point, 6 runs: from 44 s (24 atoms, 56 k-points, cell with vacuum) to 3.3 min (48 atoms, 28 k-points, cell with vacuum) on 16 vCPUs (AMD EPYC), summing to 11 min.", "r²SCAN+rVV10 single point, 2 runs: 2.0 min (12 atoms, 560 k-points) and 8.2 min (24 atoms, 56 k-points, cell with vacuum) on 4 vCPUs.", "r²SCAN+rVV10 single point with band energies (24 atoms, 56 k-points, bands at 16 k-points, cell with vacuum): 4.1 min on 4 vCPUs (Intel Xeon 6975P-C).", "r²SCAN+rVV10 single point with band energies, 2 runs (24 atoms, 56 k-points, cell with vacuum): 1.7 min (bands at 16 k-points) and 1.9 min (bands at 20 k-points) on 16 vCPUs (AMD EPYC).", "Together these used 11 vCPU-hours.", "These runs were for 5 cuts of its faces together."]}}